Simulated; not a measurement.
{"formula": "NaVO3", "space_group": "C2/c", "property": "relaxed structure and ground state", "method": {"name": "revPBE+D3", "program": "dft", "in_general": "The crystal is relaxed with density functional theory in a plane-wave PAW code, using revPBE+D3, with spin. That is revPBE, a GGA functional, with the D3(BJ) correction for dispersion forces. DFT starts from a learned potential's guess (PET-MAD or PET-OMat) where that lies near the starting structure, and from the starting structure too where the guess goes far. A few collinear magnetic orders are tried wherever a moment survives, and the relaxation keeps the starting symmetry unless such an order lowers it. All this is at 0 K, for perfectly ordered crystals, without zero-point energy, spin–orbit coupling or a Hubbard U.", "caveats": ["It was published in Cc, but has C2/c within 0.1 Å."]}, "structure": {"cell": {"a": 10.605, "b": 9.389, "c": 5.862, "beta": 108.31}, "sites": [["Na", "4e", 0, 0.0868, 0.25], ["Na", "4e", 0, 0.7077, 0.25], ["V", "8f", 0.2073, 0.4089, 0.2404], ["O", "8f", 0.1282, 0.1021, 0.6646], ["O", "8f", 0.1441, 0.2491, 0.1675], ["O", "8f", 0.1457, 0.485, 0.4694]], "relaxed_in": "revPBE+D3", "starting_structure": "a measured one from the Crystallography Open Database", "before_relaxation": {"space_group": "Cc", "cell": {"a": 10.494, "b": 9.434, "c": 5.863, "beta": 108.8}, "sites": [["Na", "4a", 0, 0.088, 0], ["Na", "4a", 0, 0.295, 0.5], ["V", "4a", 0.2076, 0.4102, 0.9887], ["V", "4a", 0.2925, 0.0897, 0.5109], ["O", "4a", 0.127, 0.099, 0.414], ["O", "4a", 0.143, 0.252, 0.933], ["O", "4a", 0.147, 0.494, 0.213], ["O", "4a", 0.352, 0.008, 0.292], ["O", "4a", 0.356, 0.247, 0.574], ["O", "4a", 0.373, 0.399, 0.085]]}}, "values": {"volume_Å3_per_atom": 13.85, "density_g_per_cm3": 2.92, "formation_energy_eV_per_atom": -2.22, "band_gap_eV": 3.21, "least_direct_gap_eV": 3.24, "magnetic_order": "none"}, "measured": ["Measured at an unlisted temperature, in space group Cc: a = 10.494 Å, b = 9.434 Å, c = 5.863 Å and β = 108.80° (Ferroelectrics 9, 49, 1975; COD 1536810). The relaxed volume is 0.8% larger. The relaxed crystal is more symmetric than the measured one: its cell's shape differs by strains of up to 1.1%, and its atoms are displaced by up to 0.10 Å."], "notes_on_the_results": {"notes": ["Relaxed NaVO₃: space group C2/c, 20 atoms in the primitive cell, 13.85 Å³ per atom, 2.92 g/cm³", "The crystal began in space group Cc with 20 atoms in the primitive cell, and ended within 0.03 Å of this higher symmetry.", "Neighbours: Na1 has 6 O (2 at 2.31, 2 at 2.38 and 2 at 2.39 Å) [NaO₆ octahedron, angles 84 to 98°]. Na2 has 8 O (6 at 2.39 to 2.68 and 2 at 3.16 Å) [2 more O at 3.67 Å]. V has 4 O (1 at 1.64, 1 at 1.66 and 2 at 1.81 Å) [VO₄ tetrahedron, uneven bonds, angles 106 to 112°]. O1 has 1 V at 1.66 Å and 3 Na (1 at 2.38 and 2 at 2.39 Å). O2 has 1 V at 1.64 Å and 2 Na at 2.31 and 2.48 Å. O3 has 2 V at 1.81 Å (139° apart) and 2 Na at 2.68 and 3.16 Å. The shortest Na–V distance is 3.21 Å, Na–Na 3.35 Å and V–V 3.39 Å.", "DFT ends in this structure both from the starting structure and from a learned potential's guess.", "Formation energy: −2.220 eV per atom, from bcc Na (space group Im-3m), bcc V (space group Im-3m) and O₂ molecules.", "Magnetism: no moments survive from a start with parallel spins.", "Band gap (revPBE+D3): 3.21 eV, indirect, from Γ to a point near k = (0.7, 0, −0.2). The least direct gap is 3.24 eV, at a point near k = (0.21, 0, −0.21). Here k is in the reciprocal axes of the conventional cell."]}, "run_times": {"this_calculation": ["revPBE+D3 single point, 3 runs (20 atoms): from 10 s (144 k-points) to 15 s (36 k-points, spin-polarised) on 4 vCPUs (AMD EPYC), summing to 39 s.", "revPBE+D3 relaxation, 2 runs (20 atoms): 14 s (30 k-points, 5 steps) and 27 s (36 k-points, 9 steps) on 4 vCPUs (AMD EPYC).", "revPBE+D3 single point with band energies (20 atoms, 36 k-points, bands at 92 k-points): 6 s on 16 vCPUs (AMD EPYC).", "revPBE+D3 single point with band energies, 2 runs (20 atoms, 36 k-points): 8 s (bands at 29 k-points) and 9 s (bands at 30 k-points) on 4 vCPUs (AMD EPYC).", "s-dftd3, D3 dispersion energies at several volumes (20 atoms): 1 s on 4 vCPUs (AMD EPYC).", "Together these used 8.1 vCPU-minutes."]}}